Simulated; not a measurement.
{"title": "On α-AlF₃(01-12) at its sixfold site, one Al atom takes 3 CF₃COO in exchange for the surface's halide", "sort": "ligand exchange", "process": "A model of a step in thermal atomic layer etching. Materials and reagents are varied systematically, so this pair needn't be a known or workable etch.", "surface": "α-AlF₃(01-12) at its sixfold site. The reacting atom is one of the top Al atoms, chosen for its bonds to F. It starts with 6 F as neighbours, of which 1 F is terminal.", "notation": "Each energy is that of its equation's right side less the left, so it's negative where energy is released. What isn't in square brackets is a gas.", "series": [{"series": "On fluorides and fluorinated surfaces, a metal atom takes 3 CF₃COO in exchange for the surface's halide", "what_changes": "the surface", "here": "α-AlF₃(01-12) at its sixfold site"}, {"series": "On surfaces of AlF₃, a metal atom takes 3 CF₃COO in exchange for the surface's halide", "what_changes": "the face or the site", "here": "α-AlF₃(01-12) at its sixfold site"}, {"series": "On α-AlF₃(01-12) at its sixfold site, one Al atom takes 3 of an anionic ligand in exchange for the surface's halide", "what_changes": "the ligand", "here": "CF₃COO"}, {"series": "On α-AlF₃(01-12) at its sixfold site, one Al atom takes one CF₃COO after another", "what_changes": "their number", "here": 3}, {"series": "On fluorides and fluorinated surfaces, a metal atom takes as many CF₃COO as its valence", "what_changes": "the surface", "here": "α-AlF₃(01-12) at its sixfold site"}], "method": {"slab": "The slab was cut from the crystal, at r²SCAN+rVV10's lattice, as a stoichiometric and nonpolar one whose ending the learned potential PET-MAD chose. Both its sides were relaxed in r²SCAN+rVV10 before its lowest atoms were held. For this record DFT relaxed all but the 56 held atoms of the slab's 192 (Al₄₈F₁₄₄), in a periodic cell of 13.87 by 13.87 Å at 88° (1.92 nm²) that is 30 Å high.", "dft": "Plane-wave PAW DFT in our DFT code, with a cutoff of 570 eV (around which the plane waves fade out), the Γ point alone, Gaussian smearing of 0.02 eV and a dipole correction. Each gas is one molecule in a box, at the same cutoff. Structures were converged on r²SCAN+rVV10's own forces, to 0.03 eV/Å unless a doubt says otherwise, by our optimiser, in which a learned potential only chooses the next point. Each energy is then a single point with a search for lower electronic states, magnetic ones included. The values in HSE06-D3(BJ), rev-vdW-DF2, RPBE and ωB97M-V are such single points on r²SCAN+rVV10's structures, and not those methods' own minima or saddles. RPBE has no dispersion term, so can put a state that dispersion binds, as it does a large adsorbed molecule, far too high.", "search": "Each changed surface was searched with the potential PET-MAD-S 1.6, learned from r²SCAN without spin, with D3(BJ) added, in 432 to 480 relaxations from random starts, short hot dynamics, ligands placed anew and hops of anions. Only forms in which every ligand is whole and bonded to the reacting atom, and no other metal atom has moved by over 1.6 Å, were counted. Those counts include a deeper search, from new starts and with more moves of anions, for the surface with 2 CF₃COO on its Al atom and 2 F fewer, the surface with 3 CF₃COO on its Al atom and 3 F fewer and the surface without its Al atom and 3 F. For the surface without its Al atom and 3 F, with its other metal atoms free to change sites, DFT also relaxed a form that was found from another start. The vacancy was also searched without the limit on moves. More starts were then made from these states' forms and their relatives' (with other ligands, or more or fewer, on this slab or a like one), and most were first relaxed and ranked with a second learned potential. Such a start led DFT to the given form of [the surface without its Al atom and 3 F, with its other metal atoms free to change sites]. This record's counts and times leave out that ranking, and the starts that weren't kept. Molecules' shapes and spins were searched with the learned potential OrbMol-v2. DFT relaxed the lowest one or few of each, and its own lowest is given. A lower form may exist.", "crystal": "The bulk crystal is AlF₃ in the space group R-3c, relaxed in r²SCAN+rVV10, with a 5×5×5 mesh of k-points."}, "known_errors": ["This sort missed our check against the temperatures at which chlorosilanes and TiCl₄ begin to etch fluoride powders, which tests only an order. Over 17 cases, the energy of an atom's whole removal from one flat face in r²SCAN+rVV10 put 28 of 38 like pairs (74%) in the measured order, where the mark was 75% and chance gives 50%. Those cases rest on seven slabs, and no other ligand or sort of surface was tested.", "A search with twice the effort and another seed led DFT to a form of one of the changed surfaces over 0.1 eV lower in 11 of 46 repeated cases (by up to 1.33 eV). Those repeats were made without any deeper search. On halides, slabs with 1.5 to 2.1 times the atoms changed 12 cases' energies by 0.076 eV on average (2.1% of their mean size), and by at most 0.22. VASP, on the same structures and where it found the same total moments, changed 26 cases' energies by 0.035 eV on average (1.3% of their mean size), and by at most 0.18. A finer k-mesh changed 24 cases' energies by 0.007 eV on average (0.2% of their mean size), and by at most 0.08.", "With two or more ligands on the atom, one search alone can miss a far lower form. ", "Molecules and crystals passed our check of the changes between like cases, against measured or tabulated enthalpies, which include the vibrations that these energies lack. r²SCAN+rVV10's mean errors, with their shares of the enthalpies' mean size, were 0.17 eV (5%) for 19 sublimations of halides, 0.10 eV (9%) for 13 gaseous dimers and adducts, 0.31 eV (33%) for 9 gas reactions that each exchange two to four F for Cl (half of it from InF₃ alone) and 0.33 eV (35%) for 4 reactions that form gaseous acetylacetonates. In the first two groups its values mostly lie above the enthalpies. On r²SCAN+rVV10's structures the four shares were 4, 8, 50 and 52% in HSE06-D3(BJ); 11, 10, 39 and 46% in rev-vdW-DF2; 43, 42, 41 and 53% in RPBE; 4, 5, 35 and 24% in ωB97M-V.", "Energies are electronic ones, extrapolated to no smearing, with no zero-point, thermal or entropy terms and no spin–orbit coupling. They hold for this slab and coverage, and the slab's size wasn't varied for this case.", "These are differences between minima. No barrier was calculated, nor any decomposition of the ligands, and each gas is the one written molecule, though some would condense or form larger ones."], "values": [{"quantity": "energy to take up the last ligand from its acid", "definition": "[the surface with 2 CF₃COO on its Al atom and 2 F fewer] + CF₃COOH → [the surface with 3 CF₃COO on its Al atom and 3 F fewer] + HF", "eV": {"r²SCAN+rVV10": 0.81, "HSE06-D3(BJ)": 1.12, "rev-vdW-DF2": 0.97, "RPBE": 2.01, "ωB97M-V": 0.77}, "agreement": "The 4 methods with dispersion agree on the sign, and span 0.35 eV, or 43% of r²SCAN+rVV10's value. RPBE, without dispersion, has the same sign as r²SCAN+rVV10."}, {"quantity": "energy for the atom to leave with its ligands", "definition": "[the surface with 3 CF₃COO on its Al atom and 3 F fewer] → [the surface without its Al atom and 3 F] + Al(CF₃COO)₃", "eV": {"r²SCAN+rVV10": 6.03, "HSE06-D3(BJ)": 5.03, "rev-vdW-DF2": 4.77, "RPBE": 1.19, "ωB97M-V": 5.88}, "agreement": "The 4 methods with dispersion agree on the sign, and span 1.26 eV, or 21% of r²SCAN+rVV10's value. RPBE, without dispersion, has the same sign as r²SCAN+rVV10."}, {"quantity": "energy for the atom to leave as its plain halide", "definition": "[the starting surface] → [the surface without its Al atom and 3 F] + AlF₃", "eV": {"r²SCAN+rVV10": 5.76, "HSE06-D3(BJ)": 5.3, "rev-vdW-DF2": 4.82, "RPBE": 3.32, "ωB97M-V": 5.52}, "agreement": "The 4 methods with dispersion agree on the sign, and span 0.94 eV, or 16% of r²SCAN+rVV10's value. RPBE, without dispersion, has the same sign as r²SCAN+rVV10."}, {"quantity": "energy of the whole removal from this site", "definition": "[the starting surface] + 3 CF₃COOH → [the surface without its Al atom and 3 F] + Al(CF₃COO)₃ + 3 HF", "eV": {"r²SCAN+rVV10": 5.68, "HSE06-D3(BJ)": 5.26, "rev-vdW-DF2": 4.93, "RPBE": 3.79, "ωB97M-V": 5.48}, "agreement": "The 4 methods with dispersion agree on the sign, and span 0.75 eV, or 13% of r²SCAN+rVV10's value. RPBE, without dispersion, has the same sign as r²SCAN+rVV10."}, {"quantity": "energy of the vacancy's healing", "definition": "[the surface without its Al atom and 3 F] → [the surface without its Al atom and 3 F, with its other metal atoms free to change sites]", "eV": {"r²SCAN+rVV10": -0.78, "HSE06-D3(BJ)": -0.61, "rev-vdW-DF2": -0.77, "RPBE": -0.86, "ωB97M-V": -0.8}, "agreement": "The 4 methods with dispersion agree on the sign, and span 0.19 eV, or 24% of r²SCAN+rVV10's value. RPBE, without dispersion, has the same sign as r²SCAN+rVV10."}, {"quantity": "energy of the whole removal from the bulk crystal", "definition": "[one Al atom's share of the bulk crystal] + 3 CF₃COOH → Al(CF₃COO)₃ + 3 HF", "eV": {"r²SCAN+rVV10": 3.35, "HSE06-D3(BJ)": 3.1, "rev-vdW-DF2": 2.95, "RPBE": 2.29, "ωB97M-V": 3.21}, "agreement": "The 4 methods with dispersion agree on the sign, and span 0.40 eV, or 12% of r²SCAN+rVV10's value. RPBE, without dispersion, has the same sign as r²SCAN+rVV10."}], "notes": ["In the search for the surface with 2 CF₃COO on its Al atom and 2 F fewer, the learned potential met a form 1.10 eV below its own lowest, in which a ligand was no longer bonded to the reacting atom, and which DFT didn't calculate. That form was passed over, so the state may be metastable.", "In the search for the surface with 3 CF₃COO on its Al atom and 3 F fewer, the learned potential met a form 2.00 eV below its own lowest, in which a ligand was no longer bonded to the reacting atom, and which DFT didn't calculate. That form was passed over, so the state may be metastable.", "The energies of leaving and removal are to the vacancy at the atom's own site. Adding the energy of healing gives them once its neighbours have moved."], "states": {"about": "All of these are r²SCAN+rVV10's, unless a key names another method. An atom's number is its place in the cell, and a bonded neighbour is any atom within about 1.3 times the sum of the covalent radii. A slab's gap and edges are those of the whole thin slab at its k-points, surface states and underside included, so they aren't the material's own. Where a molecule has no bound empty level, its LUMO is a state of its box. The dipole is the whole cell's, and is positive where its positive end is on top. Numbers differ from state to state. Positions are those of the reacting atom, its ligands and their bonded neighbours, or of the atoms around a vacancy, with the vacuum along +z.", "each": [{"state": "the starting surface", "formula": "Al₄₈F₁₄₄", "bonded_neighbours_Å": {"Al18": "F178 1.66, F65 1.84, F117 1.84, F105 1.85, F104 1.86, F61 1.90"}, "bonds_that_tie_it_to_the_surface_Å": {"Al18": [1.84, 1.84, 1.85, 1.86, 1.9]}, "bader_charges_e": {"Al18": 2.66}, "gap_eV": {"r²SCAN+rVV10": 6.76, "HSE06-D3(BJ)": 8.2}, "band_edges_from_the_vacuum_eV": {"r²SCAN+rVV10": {"highest_filled": -10.18, "lowest_empty": -3.42}, "HSE06-D3(BJ)": {"highest_filled": -11.37, "lowest_empty": -3.17}}, "dipole_e_Å": 0.0, "positions_Å": "Al18 10.82 0.39 14.92; F61 11.07 0.01 13.07; F65 12.62 0.09 15.10; F104 11.20 2.14 14.41; F105 9.06 0.62 14.42; F117 10.52 -1.41 15.13; F178 10.53 0.81 16.50"}, {"state": "the surface with 2 CF₃COO on its Al atom and 2 F fewer", "formula": "Al₄₈C₄O₄F₁₄₈", "other_starts_relaxed_by_dft_lie_higher_by_eV": [0.0, 0.12, 0.39], "bonded_neighbours_Å": {"Al18": "F176 1.78, F115 1.83, F102 1.84, F103 1.85, O197 1.84, O198 1.92"}, "bonds_that_tie_it_to_the_surface_Å": {"Al18": [1.78, 1.83, 1.84, 1.85]}, "ligands'_bonds_to_metal_atoms_Å": ["CF₃COO: O191–Al17 1.87, O197–Al18 1.84", "CF₃COO: O198–Al18 1.92, O198–Al47 2.10, C199–Al47 2.35, O204–Al47 1.91"], "rise_from_its_starting_place_Å": -0.06, "bader_charges_e": {"Al18": 2.65, "O191": -1.32, "O197": -1.35, "O198": -1.39, "O204": -1.26, "sum over the ligands": -1.71}, "gap_eV": {"r²SCAN+rVV10": 5.44, "HSE06-D3(BJ)": 7.11}, "dipole_e_Å": 0.51}, {"state": "the surface with 3 CF₃COO on its Al atom and 3 F fewer", "formula": "Al₄₈C₆O₆F₁₅₀", "other_starts_relaxed_by_dft_lie_higher_by_eV": [0.03, 0.04, 0.26], "bonded_neighbours_Å": {"Al18": "F175 1.79, F102 1.80, F103 1.90, O210 1.90, O203 1.91, O190 1.95"}, "bonds_that_tie_it_to_the_surface_Å": {"Al18": [1.79, 1.8, 1.9]}, "ligands'_bonds_to_metal_atoms_Å": ["CF₃COO: O190–Al18 1.95, O190–Al47 2.15, C191–Al47 2.35, O196–Al47 1.88", "CF₃COO: O197–Al16 1.85, O203–Al18 1.91", "CF₃COO: O204–Al17 1.87, O210–Al18 1.90"], "rise_from_its_starting_place_Å": 0.06, "bader_charges_e": {"Al18": 2.64, "O190": -1.38, "O196": -1.27, "O197": -1.32, "O203": -1.34, "O204": -1.31, "O210": -1.35, "sum over the ligands": -2.59}, "gap_eV": {"r²SCAN+rVV10": 5.37, "HSE06-D3(BJ)": 6.89}, "band_edges_from_the_vacuum_eV": {"r²SCAN+rVV10": {"highest_filled": -9.49, "lowest_empty": -4.12}, "HSE06-D3(BJ)": {"highest_filled": -10.53, "lowest_empty": -3.64}}, "dipole_e_Å": 0.72, "positions_Å": "Al16 11.04 3.95 14.68; Al17 7.37 0.46 14.68; Al18 10.70 0.63 14.98; Al47 14.38 0.46 14.62; F102 11.34 2.17 14.31; F103 11.06 -0.07 13.24; F175 9.08 0.94 14.27; O190 12.48 0.08 15.55; C191 13.24 -0.12 16.59; C192 12.73 -0.59 17.97; F193 11.89 -1.61 17.85; F194 13.75 -0.93 18.73; F195 12.10 0.45 18.55; O196 14.45 0.10 16.47; O197 11.30 3.62 16.48; C198 10.75 2.67 17.08; C199 10.44 2.97 18.57; F200 9.73 1.99 19.13; F201 9.76 4.11 18.66; F202 11.59 3.10 19.24; O203 10.41 1.56 16.61; O204 7.94 0.03 16.40; C205 8.93 -0.68 16.67; C206 8.90 -1.40 18.05; F207 9.69 -0.71 18.89; F208 7.69 -1.43 18.57; F209 9.38 -2.64 17.93; O210 9.97 -0.84 15.94"}, {"state": "CF₃COOH", "formula": "C₂HO₂F₃", "bonded_neighbours_Å": {"H1": "O2 0.97"}, "bader_charges_e": {"H1": 0.61, "O8": -1.18}}, {"state": "HF", "formula": "HF", "bonded_neighbours_Å": {"H1": "F2 0.92"}, "bader_charges_e": {"H1": 0.72, "F2": -0.72}}, {"state": "the surface without its Al atom and 3 F", "formula": "Al₄₇F₁₄₁", "other_starts_relaxed_by_dft_lie_higher_by_eV": [0.15, 0.2, 0.44], "bonded_neighbours_Å": {"F102": "Al17 1.64", "F60": "Al3 1.68", "F101": "Al16 1.64", "F114": "Al28 1.64", "F64": "Al46 1.64", "Al28": "F114 1.64, F96 1.77, F78 1.77, F134 1.78, F180 1.89", "Al16": "F101 1.64, F174 1.75, F99 1.76, F98 1.80, F100 1.91", "Al35": "F90 1.72, F100 1.73, F103 1.73, F145 1.81, F176 1.81"}, "gap_eV": {"r²SCAN+rVV10": 6.41, "HSE06-D3(BJ)": 7.8}, "dipole_e_Å": 0.45, "positions_Å": "Al16 10.98 3.91 14.67; Al28 10.68 -3.07 14.68; Al35 7.49 3.81 14.68; F60 11.13 -0.07 12.99; F64 13.54 -0.17 16.00; F101 11.34 2.49 15.40; F102 8.86 0.47 15.27; F114 10.93 -2.30 16.10"}, {"state": "Al(CF₃COO)₃", "formula": "AlC₆O₆F₉", "bonded_neighbours_Å": {"Al1": "O22 1.92, O8 1.92, O15 1.92, O9 1.93, O2 1.93, O16 1.93, C10 2.23, C3 2.23, C17 2.23"}, "bader_charges_e": {"Al1": 2.58, "O2": -1.29, "O8": -1.29, "O9": -1.29, "O15": -1.29, "O16": -1.29, "O22": -1.3}, "homo_lumo_gap_eV": {"r²SCAN+rVV10": 6.26, "HSE06-D3(BJ)": 7.69}, "positions_Å": "Al1 10.25 10.44 8.93; O2 10.76 9.58 7.29; C3 11.13 8.61 8.01; C4 11.71 7.33 7.39; F5 10.82 6.34 7.52; F6 11.98 7.50 6.10; F7 12.83 6.98 8.02; O8 11.00 8.70 9.26; O9 8.40 9.91 8.96; C10 8.40 10.28 10.17; C11 7.15 10.16 11.04; F12 7.32 9.14 11.90; F13 6.07 9.92 10.30; F14 6.96 11.28 11.74; O15 9.47 10.75 10.66; O16 10.02 12.22 8.24; C17 11.21 12.42 8.60; C18 11.90 13.78 8.37; F19 12.35 14.25 9.54; F20 11.07 14.66 7.84; F21 12.94 13.61 7.55; O22 11.85 11.48 9.15"}, {"state": "AlF₃", "formula": "AlF₃", "bonded_neighbours_Å": {"Al1": "F4 1.63, F3 1.63, F2 1.63"}, "bader_charges_e": {"Al1": 2.6, "F4": -0.87}}, {"state": "the surface without its Al atom and 3 F, with its other metal atoms free to change sites", "formula": "Al₄₇F₁₄₁", "other_starts_relaxed_by_dft_lie_higher_by_eV": [0.31, 0.48, 0.61, 0.78, 0.84], "bonded_neighbours_Å": {"F64": "Al46 1.63", "Al46": "F64 1.63, F144 1.77, F167 1.80, F103 1.81, F60 1.89", "F103": "Al16 1.78, Al46 1.81", "F60": "Al3 1.78, Al46 1.89", "F115": "Al28 1.64", "Al47": "F173 1.66, F157 1.76, F78 1.77, F164 1.79, F169 1.84", "Al17": "F149 1.77, F105 1.78, F104 1.82, F143 1.90, F136 1.93, F150 1.97", "Al34": "F177 1.63, F175 1.81, F162 1.82, F180 1.83, F149 1.84"}, "gap_eV": {"r²SCAN+rVV10": 6.68, "HSE06-D3(BJ)": 8.1}, "dipole_e_Å": 0.27}]}, "run_times": ["r²SCAN+rVV10 relaxation in our DFT code, with the learned potential PET-MAD choosing the steps, 19 runs (188 to 210 atoms): 61 to 408 s each on 16 vCPUs (AMD EPYC, AMD EPYC 9755, Intel Xeon).", "r²SCAN+rVV10 single point in our DFT code, with a search for lower electronic states, 19 runs (188 to 210 atoms): 74 to 269 s each on 16 vCPUs (AMD EPYC, AMD EPYC 9755, Intel Xeon, Intel Xeon 6975P-C, Intel Xeon Platinum 8488C).", "search for low forms with the learned potential PET-MAD and D3(BJ), 9 runs (188 to 210 atoms): 2,530 to 8,892 s each on 16 vCPUs (AMD EPYC, Intel Xeon).", "search for low forms with the learned potential PET-MAD and D3(BJ) (192 atoms): 3,108 s on 32 vCPUs (Intel Xeon).", "rev-vdW-DF2 single point in our DFT code, with a search for lower electronic states, 5 runs (188 to 210 atoms): 55 to 165 s each on 16 vCPUs (AMD EPYC, AMD EPYC 9755).", "RPBE single point in our DFT code, with a search for lower electronic states, 5 runs (188 to 210 atoms): 40 to 156 s each on 16 vCPUs (AMD EPYC, AMD EPYC 9755).", "HSE06-D3(BJ) single point in our DFT code, with a search for lower electronic states (192 atoms): 16 s on one H200.", "ωB97M-V single point in our DFT code, with a search for lower electronic states (192 atoms): 45 s on one H200.", "HSE06-D3(BJ) single point in our DFT code, with a search for lower electronic states, 4 runs (188 to 210 atoms): 20 to 28 s each on one H100.", "ωB97M-V single point in our DFT code, with a search for lower electronic states, 4 runs (188 to 210 atoms): 45 to 61 s each on one H100.", "search for a molecule's low forms with the learned potential OrbMol-v2, 4 runs (2 to 22 atoms): 16 to 87 s each on 8 vCPUs (AMD EPYC).", "r²SCAN+rVV10 relaxation of a molecule in our DFT code, with the learned potential OrbMol-v2 choosing the steps, 4 runs (2 to 22 atoms): 12 to 95 s each on 16 vCPUs (AMD EPYC, Intel Xeon).", "r²SCAN+rVV10 single point of a molecule in our DFT code, with a search for lower electronic states, 3 runs (2 to 8 atoms): 29 to 38 s each on 8 vCPUs (AMD EPYC).", "rev-vdW-DF2 single point of a molecule in our DFT code, with a search for lower electronic states, 3 runs (2 to 8 atoms): 18 to 27 s each on 8 vCPUs (AMD EPYC).", "RPBE single point of a molecule in our DFT code, with a search for lower electronic states, 3 runs (2 to 8 atoms): 9 to 14 s each on 8 vCPUs (AMD EPYC).", "HSE06-D3(BJ) single point of a molecule in our DFT code, with a search for lower electronic states (8 atoms): 15 s on one H200.", "ωB97M-V single point of a molecule in our DFT code, with a search for lower electronic states (8 atoms): 19 s on one H200.", "HSE06-D3(BJ) single point of a molecule in our DFT code, with a search for lower electronic states, 2 runs (2 to 4 atoms): 19 to 20 s each on 8 vCPUs (AMD EPYC).", "ωB97M-V single point of a molecule in our DFT code, with a search for lower electronic states, 2 runs (2 to 4 atoms): 63 to 66 s each on 8 vCPUs (AMD EPYC).", "r²SCAN+rVV10 single point of a molecule in our DFT code, with a search for lower electronic states (22 atoms): 94 s on 16 vCPUs (Intel Xeon).", "rev-vdW-DF2 single point of a molecule in our DFT code, with a search for lower electronic states (22 atoms): 60 s on 16 vCPUs (Intel Xeon).", "RPBE single point of a molecule in our DFT code, with a search for lower electronic states (22 atoms): 61 s on 16 vCPUs (Intel Xeon).", "HSE06-D3(BJ) single point of a molecule in our DFT code, with a search for lower electronic states (22 atoms): 103 s on 16 vCPUs (AMD EPYC).", "ωB97M-V single point of a molecule in our DFT code, with a search for lower electronic states (22 atoms): 303 s on 16 vCPUs (Intel Xeon).", "r²SCAN+rVV10 single point of the bulk crystal in our DFT code, with a search for lower electronic states (8 atoms): 4 s on 16 vCPUs (AMD EPYC).", "rev-vdW-DF2 single point of the bulk crystal in our DFT code, with a search for lower electronic states (8 atoms): 4 s on 16 vCPUs (AMD EPYC).", "RPBE single point of the bulk crystal in our DFT code, with a search for lower electronic states (8 atoms): 3 s on 16 vCPUs (AMD EPYC).", "HSE06-D3(BJ) single point of the bulk crystal in our DFT code, with a search for lower electronic states (8 atoms): 42 s on 16 vCPUs (AMD EPYC).", "ωB97M-V single point of the bulk crystal in our DFT code, with a search for lower electronic states (8 atoms): 23 s on one H200."]}